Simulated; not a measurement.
{"formula": "AgV2(PO4)3", "space_group": "R-3c", "property": "refractive index and optical absorption", "method": {"name": "r²SCAN+U by independent particles, moved to HSE06's gap, without excitons, local fields, phonons or spin–orbit coupling", "program": "dft", "known_error": "We have no test on magnets, and in our tests on 54 other crystals with direct gaps over 1.2 eV, it missed the refractive index measured below the gap by 3% on average."}, "notes": ["HSE06 can hold up moments and open a false gap in a compound that is really a metal, as many with one d electron or a mixed valence are.", "The onsets share the error of HSE06's gap. In our tests on seven magnetic oxides of Ti or V, HSE06's gap was 0.9 to 2.2 eV wider than the measured one.", "Coordinates of k are in the reciprocal axes of the conventional cell.", "The remaining notes are on the crystal's structure and ground state.", "r²SCAN+U can choose the wrong magnetic order, or give one to a crystal that really has none.", "A U can give moments to a compound with one d electron that really has none, as it does the metal SrVO₃, and VO₂, whose ions really pair."], "caution": "Some of these results are doubtful; see the notes after them.", "structure": {"cell": {"a": 8.458, "c": 21.813}, "sites": [["Ag", "6b", 0, 0, 0], ["V", "12c", 0, 0, 0.146], ["P", "18e", 0.2863, 0, 0.25], ["O", "36f", 0.0281, 0.1914, 0.9099], ["O", "36f", 0.0287, 0.201, 0.1922]], "relaxed_in": "r²SCAN+U (U = 1 eV on V)", "starting_structure": "a guess, made by putting other elements into another crystal's structure, and relaxing or resizing it with learned potentials"}, "values": {"refractive_index_at_long_wavelengths": 2.0, "electronic_permittivity": 4.01, "refractive_index_at_589_nm": 2.2, "refractive_index_at_589_nm_by_polarisation": {"across c": 2.11, "along c": 2.36}, "birefringence_at_long_wavelengths": 0.114, "birefringence_at_589_nm": 0.248, "abbe_number": null, "onset_of_direct_absorption_at_1_per_μm_eV": 2.45, "onset_above_band_gap_eV": 0.03, "onset_of_direct_absorption_at_10_per_μm_eV": 2.55, "direct_absorption_at_589_nm_per_μm": 0, "efficiency_of_an_ideal_solar_cell_0.5_μm_thick_by_direct_absorption_percent": 12.0}, "ground_state": {"method": "r²SCAN+U", "program": "dft", "energy_above_hull_meV_per_atom": 0, "magnetic_order": "antiferromagnetic"}, "notes_on_the_results": {"notes": ["Every transition is moved up by 1.30 eV, which makes the least direct gap 2.45 eV, as in HSE06. The band gap in HSE06 is 2.42 eV, and without phonons nothing is absorbed between the two.", "The transition across r²SCAN+U's least direct gap, at a point near k = (0.07, 0.09, 0.13), is weak: its Kane energy 2|p|²/m is 0.01 eV, as a mean over polarisations (0.00 across c and 0.02 along c). Several states lie at each end, and the Kane energy is summed over those at one end. No transition at that point up to 3.0 eV higher has a mean Kane energy of 1 eV.", "The polarisations' onsets lie close together: their spread, from where one reaches 1 per μm to where all do, is 0.02 eV.", "Up to 9 eV, the mean ε₂, smoothed by 0.1 eV, has 6 peaks, of which the lowest in energy and the most prominent are 2.9 at 2.7 eV, 3.0 at 3.7 eV, 3.5 at 4.4 eV and 3.0 at 5.2 eV.", "The mean index rises by 0.4467 from 656 to 486 nm, for an Abbe number of 2.7, which doesn't count, since the crystal absorbs at or near those wavelengths.", "Sunlight (AM1.5G) offers 7.3 mA/cm² above the band gap of 2.42 eV, of which a film 500 nm thick on a mirror, with no reflection at its front, absorbs 6.2. With only the radiative loss of a perfect absorber with that gap, a film's efficiency would be 12.0%. That is as uncertain as the absorption near the edge.", "The shift exceeds the gap that it corrects, so the strength of the absorption near the edge is uncertain. Where that absorption is strong, the index is uncertain too, even at long wavelengths. In a magnet one shift for all transitions is crude, and those within an ion's own shell, which colour many such crystals, are missing."]}, "run_times": {"this_property": ["HSE06 single point with band energies (36 atoms, 16 k-points, bands at 5 k-points, spin-polarised): 91 s on 16 vCPUs (AMD EPYC).", "r²SCAN+U single point with independent-particle optics (36 atoms, 108 k-points, 252 bands, k·p interpolation between the k-points, spin-polarised): 74 s on 16 vCPUs (AMD EPYC).", "r²SCAN+U single point with independent-particle optics (36 atoms, 108 k-points, 1 k-point for the optics, 65 empty bands, spin-polarised): 49 s on 16 vCPUs (AMD EPYC).", "Together these used 57 vCPU-minutes."]}}